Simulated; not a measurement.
{"formula": "Ca3ZrSi2O9", "space_group": "P2_1/c", "property": "point defect", "of": {"defect": "Co on Zr's site"}, "method": {"name": "r²SCAN supercell at one k-point, searched from several starting structures in PBEsol, relaxed in VASP, given its energies by single points in our DFT code, corrected for its size, and set against HSE06's band edges", "program": "VASP 6.6.1 for the supercells' structures, with our DFT code for their energies, our DFT code for the band edges and the permittivity, and pydefect 0.10.1 for the correction", "known_error": "Twenty-nine levels of Ti to Cu, nearly all in tetrahedral semiconductors, were 0.2 eV from measured ones on average, but both in gaps of over 3.5 eV were 0.8 too high; formation energies were 0.5 eV off for Schottky and Frenkel pairs, nearly all in halides, and a like calculation of neutral oxygen vacancies was 0.8 eV off. All those tests but the oxygen vacancies' had VASP's energies for the supercells, and not our DFT code's. The cells weren't relaxed again in our DFT code, which would usually change the energies only slightly. A capture's relaxation and emission peak are more sensitive to that."}, "notes": ["Charges from +3 to −3 were calculated, in a supercell of 120 atoms whose images lie 12.6 Å apart. There, at one mean-value k-point, away from Γ, VASP relaxed 41 defect structures with PBEsol, and then, with r²SCAN, the best at each charge that the defect held. A relaxation stops, often at its first step in the second functional, once it is predicted to gain under 4 meV more in the first or 8 meV in the second, and that gain is counted. One that runs out of steps may have up to 50 meV left. The size correction (after Kumagai and Oba) uses a static permittivity of 10.1 to 12.6 by axis.", "The remaining notes are on the crystal's structure and ground state.", "The gap in r²SCAN is typically 20 to 30% too narrow, by our tests."], "caution": "Some of these results are doubtful; see the notes after them.", "structure": {"cell": {"a": 7.374, "b": 10.181, "c": 10.425, "beta": 91.09}, "sites": [["Ca", "4e", 0.1183, 0.1721, 0.0883], ["Ca", "4e", 0.3646, 0.0788, 0.3871], ["Ca", "4e", 0.3732, 0.6955, 0.4003], ["Zr", "4e", 0.1228, 0.5643, 0.1149], ["Si", "4e", 0.1674, 0.6234, 0.6833], ["Si", "4e", 0.4017, 0.1352, 0.809], ["O", "4e", 0.0856, 0.0047, 0.2532], ["O", "4e", 0.095, 0.111, 0.511], ["O", "4e", 0.1063, 0.7363, 0.2436], ["O", "4e", 0.1418, 0.6191, 0.5308], ["O", "4e", 0.3061, 0.5002, 0.2631], ["O", "4e", 0.3425, 0.6083, 0.0154], ["O", "4e", 0.3557, 0.235, 0.2246], ["O", "4e", 0.3792, 0.1679, 0.9585], ["O", "4e", 0.3834, 0.6063, 0.7265]], "relaxed_in": "r²SCAN", "starting_structure": "a measured one from the Crystallography Open Database"}, "values": {"host_band_gap_eV": 6.33, "stable_charges": [3, 1, 0, -1, -2, -3], "transition_levels": [{"charges": "+3/+1", "above_valence_band_eV": 0.35, "below_conduction_band_eV": 5.98}, {"charges": "+1/0", "above_valence_band_eV": 1.48, "below_conduction_band_eV": 4.85}, {"charges": "0/-1", "above_valence_band_eV": 2.02, "below_conduction_band_eV": 4.32}, {"charges": "-1/-2", "above_valence_band_eV": 3.65, "below_conduction_band_eV": 2.68}, {"charges": "-2/-3", "above_valence_band_eV": 6.32, "below_conduction_band_eV": 0.02}], "formation_energy_with_fermi_level_at_valence_band_top_eV": {"+3": -0.21, "+2": 0.39, "+1": 0.49, "0": 1.98, "-1": 3.99, "-2": 7.65, "-3": 13.96}, "formation_energy_with_fermi_level_in_mid_gap_eV": 0.83, "growth_for_these_energies": {"favours_the_defect": "most", "chemical_potentials_from_elements_at_0_K_eV": {"Co": -1.72, "Zr": -9.13}, "in_equilibrium_with": ["O₂ gas at 1000 K and 1 bar", "solid CaSiO₃ from the Materials Project", "solid Ca₈Si₅O₁₈ from the Materials Project", "solid Co₃O₄ from the Materials Project"]}, "unpaired_electrons": {"+3": null, "+1": 2, "0": null, "-1": 4, "-2": 3, "-3": 2}, "capture_of_a_carrier": {"charge_before": -2, "captures": "hole", "zero_phonon_line_eV": 3.65, "relaxation_energy_eV": 1.2, "mean_phonon_energy_meV": 64, "huang_rhys_factor": 18.8, "classical_barrier_to_nonradiative_capture_eV": 1.25, "emission_peak_if_radiative_eV": 2.45, "emission_width_at_300_K_eV": 0.71}}, "ground_state": {"method": "r²SCAN", "program": "our DFT code", "energy_above_hull_meV_per_atom": 0, "magnetic_order": "none"}, "notes_on_the_results": {"notes": ["Aligned by the mean electrostatic potential, HSE06's valence-band top lies 0.77 eV below r²SCAN's, and its conduction-band bottom 0.36 eV above r²SCAN's, whose gap is 5.21 eV with the supercell's settings. Unless it is said below, a deep level stays put while those edges move, so its depth changes by that edge's shift.", "The formation energies and levels are from single points in our DFT code with r²SCAN, at the same k-point, on the structures that VASP relaxed: the perfect cell's and the defect's at charges of +3, +2, +1, 0, −1, −2 and −3. The elements' energies are our DFT code's too, as the chemical potentials are. The structures, the spins, the orbitals that decide which states count and the relaxation that follows a capture are VASP's. So are r²SCAN's own gap and band edges above, and the energy by which the perfect crystal traps a carrier, which therefore compares only roughly with the energies here.", "The level (+3/+1) takes more than one electron at once (negative U), and there the charge +2 lies 0.25 eV higher.", "At a charge of −1, with four unpaired electrons and 79% of the atoms' spin on one Co, it has 6 O at 1.80 to 2.23 Å, where Zr had 6 O at 1.99 to 2.21 Å. At a charge of −2, with three unpaired electrons and 92% of the atoms' spin on one Co, it has 6 O at 2.00 to 2.31 Å, where Zr had 6 O at 1.99 to 2.21 Å. At a charge of 0, with one unpaired electron and 74% of the atoms' spin on one Co, it has 6 O at 1.79 to 2.06 Å, where Zr had 6 O at 1.99 to 2.21 Å. At a charge of +1, with two unpaired electrons and 65% of the atoms' spin on one Co, it has 6 O at 1.68 to 2.05 Å, where Zr had 6 O at 1.99 to 2.21 Å. At a charge of −3, with two unpaired electrons and 93% of the atoms' spin on one Co, it has 5 O at 2.15 to 2.45 Å, where Zr had 6 O at 1.99 to 2.21 Å (of which 1 O is now 2.75 Å away), and lies 0.3 Å off the site.", "At a charge of −2 the defect can capture a hole from the valence-band top, which frees 3.65 eV. The atoms then move, by 2.0 amu^½ Å in mass-weighted distance, and give 1.20 eV to phonons, so the emission peaks at 2.45 eV. Of that relaxation, 0.42 eV is the correction for the cell's size, mostly for the ions' polarisation beyond it. The motion and its forces are only those within the cell. By the forces that set off that motion, the phonons' mean energy is 64 meV, and so the Huang–Rhys factor is 19. That makes the band 0.65 eV wide at half its height in the cold, and 0.71 eV at 300 K. The two states' parabolas cross 1.2 eV up, which is the classical barrier to capture without light. Any error in HSE06's gap passes into these energies. Stiff modes rule the phonons' mean energy, so the Huang–Rhys factor is a lower bound. This isn't the light of a transition within Co's own d or f shells, which wasn't calculated. The hole is taken from its band's edge, though by this method it first traps itself in this crystal, by 0.93 eV, which would lower the zero-phonon line by as much. In our tests in GaN, this method's emission peaks were 0.15 to 0.9 eV too low.", "At a charge of −3 at least one starting structure didn't settle, or rearranged the whole cell, and is left out. Where Co has a partly filled d or f shell, its levels are less sure, since r²SCAN misplaces such a shell. The spin isn't settled, since with three unpaired electrons the charge of 0 lies only about 0.05 eV higher than with one. At a charge of +3 a state with two unpaired electrons lay lowest in PBEsol, but had some of its charge in a band. So the one that was kept, with four unpaired electrons, may be an excited state, and that charge more stable than it seems. That near the conduction-band bottom, and at so high a charge, (−2/−3) may not lie in the gap at all, given the error of the correction for the cell's size.", "O₂ is taken as no richer than at 1000 K and 1 bar, and all else is at 0 K. With the Fermi level less than 0.07 eV above the valence-band top, or less than 2.51 eV below the conduction-band bottom, its energy is below zero, so it would form until it had pushed the Fermi level back.", "The size correction reaches 1.7 eV, so the energy at a charge of −3 is less sure. The level (+3/+1) lies inside r²SCAN's own valence band, and would leave the gap if it moved with that edge to HSE06's. The level (−2/−3) lies inside r²SCAN's own conduction band, and would leave the gap if it moved with that edge to HSE06's. By this method, the last hole at a charge of +3 is bound hardly more deeply, if at all, than one that traps itself in the perfect crystal, which gains 0.93 eV with its self-interaction avoided. So it may belong or pass to the host, and that charge may not be stable. By this method, the last electron at a charge of −3 is bound hardly more deeply, if at all, than one that traps itself in the perfect crystal, which gains 1.03 eV with its self-interaction avoided. So it may belong or pass to the host, and that charge may not be stable. Its structure at a charge of +3 isn't described here, and may differ by bonds that are broken or made. Only the nearest neighbours are listed, so longer bonds may be left out. HSE06 often makes so wide a gap too narrow, by a few tenths of an eV or, in the widest, by over 2 eV, so levels may lie further from one edge or both than is given, and one just inside the true gap may be missed. The edges' error also passes into the formation energies of charged states, and of those with a shallow or localised carrier."]}, "run_times": {"this_property": ["Our DFT code, r²SCAN single point (60 atoms, 12 k-points): 11 s on 16 vCPUs (AMD EPYC).", "Our DFT code, HSE06 single point with band energies (60 atoms, 12 k-points, bands at 4 k-points): 5.7 min on 32 vCPUs (AMD EPYC).", "Our DFT code, r²SCAN single point with band energies (60 atoms, 36 k-points, bands at 4 k-points): 20 s on 16 vCPUs (AMD EPYC).", "Our DFT code, r²SCAN DFPT Γ-point phonons, permittivity and Born charges with their ground state (60 atoms, 12 k-points, further k-points of its own for the field's response): 5.7 min on 16 vCPUs (AMD EPYC).", "pydefect, finite-size charge corrections, 45 runs: 2 to 5 s each on 4 vCPUs, summing to 2.1 min.", "Our DFT code, r²SCAN single point, 8 runs (120 atoms, 1 k-point): from 85 s (spin-polarised, charged cell) to 6.8 min (spin-polarised) on 4 vCPUs (Intel Xeon), summing to 29 min.", "Its runs, timed or not, include those on the perfect crystal, and any on an element, but not those behind its hull of competing phases."]}}